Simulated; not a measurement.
{"formula": "NaMgPO4", "space_group": "Pnma", "property": "spin–orbit splittings at the band edges", "method": {"name": "r²SCAN with spin–orbit coupling", "program": "dft", "known_error": "In our tests on 11 semiconductors with no atom heavier than tellurium, r²SCAN's split-off energies were typically 5% under the measured ones (in Carrier and Wei, arXiv:cond-mat/0403409), while its gaps are usually too narrow, and its spin splittings have had only one test against measurement (Sakano et al., arXiv:1205.3005)."}, "notes": ["The bands, and so the gap, were made self-consistent with spin–orbit coupling, with no atom moved.", "The crystal has an inversion, which with time reversal keeps every level twofold, so no band's spins are split.", "The remaining notes are on the crystal's structure and ground state.", "The gap in r²SCAN is typically 20 to 30% too narrow, by our tests."], "values": {"r²SCAN_gap_without_the_coupling_eV": 5.78, "r²SCAN_gap_with_the_coupling_eV": 5.78, "valence_top_at": "Γ", "conduction_bottom_at": "Γ", "valence_spin_splitting_meV": 0, "valence_spin_splitting_coefficient_α_eV_Å": 0, "conduction_spin_splitting_meV": 0, "conduction_spin_splitting_coefficient_α_eV_Å": 0}, "structure": {"cell": {"a": 10.264, "b": 6.139, "c": 4.919}, "sites": [["Na", "4a", 0, 0, 0], ["Mg", "4c", 0.2185, 0.25, 0.4971], ["P", "4c", 0.3923, 0.25, 0.9408], ["O", "4c", 0.0357, 0.25, 0.6526], ["O", "4c", 0.3825, 0.25, 0.2506], ["O", "8d", 0.1775, 0.5522, 0.3071]], "relaxed_in": "r²SCAN", "starting_structure": "a guess, made by putting other elements into another crystal's structure, and relaxing or resizing it with learned potentials"}, "ground_state": {"method": "r²SCAN", "program": "dft", "energy_above_hull_meV_per_atom": 0, "magnetic_order": "none"}, "notes_on_the_results": {"notes": ["Without the coupling, the valence edge at Γ has three levels within 238 meV. With it, the second pair of levels there lies 67 meV lower than the first, and the third 238 meV lower. The closest fit to one threefold level has a split-off energy of 5.1 meV. That doesn't count as a value, since unrelated levels can fit so small an energy by chance.", "Without the coupling, the conduction edge isn't a threefold level that lies clear of the other bands, so it gets no split-off energy."]}, "run_times": {"this_property": ["r²SCAN+SOC single point with band energies (28 atoms, 36 k-points, with a search for the band edges over many further k-points): 21 s on 16 vCPUs (Intel Xeon)."]}}